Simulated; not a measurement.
{"formula": "KNa2P3O9", "space_group": "P-1", "property": "effective masses", "method": {"name": "r²SCAN without spin–orbit coupling or phonons, as the bare bands' conductivity masses, averaged over each edge's carriers at 300 K", "program": "The DFT code and BoltzTraP2 26.3.1", "known_error": "We have no test on bands as narrow as its holes', whose masses depend strongly on the functional, and whose real carriers often hop as small polarons, while in our tests the electrons' masses of 12 semiconductors were 8% off HSE06's."}, "notes": ["A carrier's mass is the harmonic mean over directions.", "The distance to the next band is the least at one k-point, among the states within 0.1 eV of the edge.", "Values are capped at 50 mₑ. A heavier mass is only rough, and the interpolation's noise can make it far too light.", "Coordinates of k are in the reciprocal axes of the conventional cell.", "The remaining notes are on the crystal's structure and ground state.", "The gap in r²SCAN is typically 20 to 30% too narrow, by our tests."], "values": {"electron_mass_mₑ": 0.53, "electron_masses_by_direction_mₑ": {"at 17° from [110]": 0.57, "across that direction": 0.51}, "electron_density_of_states_mass_mₑ": 0.52, "effective_density_of_conduction_states_at_300_K_per_cm3": 9.4e+18, "conduction_bottom_at": "Γ", "distance_to_the_next_conduction_band_eV": 1.88, "hole_mass_mₑ": 4.8, "hole_masses_by_direction_mₑ": {"along [110]": 1.6, "at 7° from [1−10]": "over 50", "at 6° from the normal to the ab plane": "over 50"}, "hole_density_of_states_mass_mₑ": 12, "effective_density_of_valence_states_at_300_K_per_cm3": 1e+21, "valence_top_at": "zone-boundary point k = (0.5, 0.5, 0)", "distance_to_the_next_valence_band_eV": 0.08}, "structure": {"cell": {"a": 6.728, "b": 6.878, "c": 9.449, "alpha": 86.91, "beta": 70.04, "gamma": 75.55}, "sites": [["K", "2i", 0.1588, 0.4648, 0.1628], ["Na", "2i", 0.2274, 0.9273, 0.8294], ["Na", "2i", 0.2851, 0.2166, 0.4869], ["P", "2i", 0.237, 0.7448, 0.4763], ["P", "2i", 0.2931, 0.9547, 0.1942], ["P", "2i", 0.3746, 0.3877, 0.7811], ["O", "2i", 0.0623, 0.6496, 0.5671], ["O", "2i", 0.1492, 0.8723, 0.3503], ["O", "2i", 0.1576, 0.0042, 0.0963], ["O", "2i", 0.248, 0.2659, 0.7386], ["O", "2i", 0.2583, 0.5785, 0.8697], ["O", "2i", 0.3326, 0.867, 0.548], ["O", "2i", 0.3943, 0.1067, 0.2294], ["O", "2i", 0.4317, 0.5682, 0.3662], ["O", "2i", 0.479, 0.7483, 0.1264]], "relaxed_in": "r²SCAN", "starting_structure": "a measured one from the Crystallography Open Database"}, "ground_state": {"method": "r²SCAN", "program": "dft", "energy_above_hull_meV_per_atom": 1, "magnetic_order": "none"}, "notes_on_the_results": {"notes": ["Holes, whose edge lies at the zone-boundary point k = (0.5, 0.5, 0): 1.60 mₑ along [110], 250 at 7° from [1−10] and 500 at 6° from the normal to the ab plane, with a harmonic mean of 4.76. Their density-of-states mass, with all bands and valleys, is 11.7 mₑ. At the edge's own wavevector, the next band lies 0.22 eV lower. Among the states within 0.1 eV of the edge, that vertical distance falls to about 0.08 eV."]}, "run_times": {"this_property": ["r²SCAN single point with band energies, 5 runs (30 atoms, 24 k-points): from 16 s (bands at 74 k-points) to 37 s (bands at 320 k-points) on 16 vCPUs (AMD EPYC), summing to 2.4 min.", "BoltzTraP2, band interpolation and Boltzmann transport (30 atoms, 7 bands, 612 irreducible k-points): 7 s on 4 vCPUs (Intel Xeon).", "Together these used 38 vCPU-minutes."]}}